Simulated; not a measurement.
{"formula": "Sr2AgSn5", "space_group": "I4mm", "property": "relaxed structure and formation energy", "method": {"name": "r²SCAN", "program": "dft", "known_error": "On alloys and other crystals with few anions or none in our tests, it missed measured formation enthalpies by 0.05 eV per atom and volumes by 1.5% on average. Its competing phases and elements may have used any of our builds. Put on one zero, their energies agreed within 0.13 meV per atom in nine of ten, but about one magnetic run in fifty ended in another state."}, "notes": ["The values with spin–orbit coupling rest on a further run, with no atom moved. All the others leave it out.", "The hull is built from a list of measured and predicted phases of these elements, in the same method. Most of those were relaxed by a learned potential and then loosely by DFT, which in a few left the potential's cell as it was.", "In our tests the cohesive energies of 22 transition metals missed by 0.4 eV per atom on average, and a compound carries its elements' errors in proportion.", "The states at the Fermi level are averaged over about 0.1 eV.", "A label such as Sn1 counts that element's sites, in the structure's order.", "The formation energy is relative to fcc Sr (ferromagnetic in r²SCAN, unlike the real metal; the moments lower that metal by about 8 meV per Sr atom), fcc Ag and grey Sn.", "Our list of phases has no other structure of this formula, so none was compared.", "r²SCAN puts grey tin, the reference for Sn, about 0.1 eV per atom too far below white tin, the metal (against the real difference in Mehl et al., arXiv:2010.07168). So a metal's formation energy can be about 0.1 eV too high for each Sn atom, as our fit to measured intermetallics also finds, with a wide scatter. That changes its energy above the hull only where elemental Sn is a competing phase."], "values": {"formation_energy_eV_per_atom": -0.354, "energy_above_hull_meV_per_atom": 105, "cohesive_energy_eV_per_atom": 3.2, "band_gap_eV": 0.0, "states_at_fermi_level_per_eV_per_atom": 0.49, "unenhanced_sommerfeld_coefficient_mJ_per_K2_per_mol_of_atoms": 1.16, "density_g_per_cm3": 6.11, "volume_Å3_per_atom": 29.79, "magnetic_order": "none", "formation_energy_with_spin_orbit_eV_per_atom": -0.355, "band_gap_with_spin_orbit_eV": 0.0, "states_at_fermi_level_with_spin_orbit_per_eV_per_atom": 0.48, "dimensions_of_bonding": 3, "is_polar": true, "nearest_neighbours_Å": {"Ag–Sn": 2.84, "Sn–Sn": 3.06, "Sr–Sn": 3.39}, "neighbours": {"Sr": "10 Sn (2 at 3.39, 4 at 3.50 and 4 at 3.67 Å) and 2 Ag at 3.61 Å [distorted cuboctahedron]", "Ag": "4 Sn at 2.84 Å and 4 Sr at 3.61 Å", "Sn1": "4 Sn at 3.06 Å and 4 Sr at 3.39 Å", "Sn2": "1 Ag at 2.84 Å, 5 Sn (1 at 3.06, 2 at 3.14 and 2 at 3.49 Å) and 4 Sr (2 at 3.50 and 2 at 3.67 Å)"}, "lowest_mixture_of_other_formulas": [{"formula": "SrSn2", "space_group": "P6_3mc", "share_of_atoms": 0.562, "formation_energy_eV_per_atom": -0.604, "structure_is_by_analogy": true}, {"formula": "SrAg2Sn2", "space_group": "I4/mmm", "share_of_atoms": 0.312, "formation_energy_eV_per_atom": -0.381, "structure_is_from": "the Materials Project"}, {"formula": "Sn", "share_of_atoms": 0.125}], "energy_above_that_mixture_meV_per_atom": 105}, "structure": {"cell": {"a": 6.637, "c": 10.82}, "sites": [["Sr", "4b", 0, 0.5, 0], ["Ag", "2a", 0, 0, 0.1302], ["Sn", "2a", 0, 0, 0.5662], ["Sn", "8c", 0.2368, 0.2368, 0.76]], "relaxed_in": "r²SCAN", "before_relaxation": {"source": "a calculated one from the Alexandria database", "space_group": "I4mm", "cell": {"a": 6.627, "c": 10.732}, "sites": [["Sr", "4b", 0, 0.5, 0], ["Ag", "2a", 0, 0, 0.1048], ["Sn", "2a", 0, 0, 0.558], ["Sn", "8c", 0.242, 0.242, 0.7593]]}}, "notes_on_the_results": {"notes": ["DFT reaches this structure both by itself and after a learned potential has taken the relaxation's first steps. No distortion of lower symmetry was looked for, except any that an order of spins or orbitals brings, so the crystal may be unstable against one.", "No moments survive from a start with parallel spins."]}, "run_times": {"relaxation_and_ground_state": ["The learned potential PET-MAD, first guess at the structure, which DFT may not use (8 atoms): 11 s on 4 vCPUs (AMD EPYC).", "r²SCAN single point, 5 runs (8 atoms): from 12 s (128 k-points, light settings) to 36 s (432 k-points) on 4 vCPUs (Intel Xeon), summing to 1.8 min.", "r²SCAN relaxation, 2 runs (8 atoms): 26 s (75 k-points, 4 steps) and 62 s (200 k-points, 7 steps) on 4 vCPUs (Intel Xeon).", "r²SCAN single point with band energies (8 atoms, 200 k-points, bands at 100 k-points): 22 s on 16 vCPUs (Intel Xeon).", "r²SCAN single point with density of states (8 atoms, 75 k-points, 600-point k-mesh for the density of states): 26 s on 4 vCPUs (Intel Xeon).", "r²SCAN+SOC single point with density of states (8 atoms, 75 k-points, 600-point k-mesh for the density of states): 25 s on 16 vCPUs (Intel Xeon).", "Together these used 28 vCPU-minutes."]}}